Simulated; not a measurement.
{"material": "amorphous SiO₂/largely crystalline HfO₂ with an oxide layer of 50% Ce and 50% Gd", "family": "dipole layers between amorphous silica and largely crystalline hafnia", "design": {"dopant": "Ce", "codopant": "Gd", "share": 50}, "added_cations_1e14_per_cm2": {"Ce": 3.63, "Gd": 3.63}, "method": "Learned potentials made this structure. NEP89 quenched the two films, and PET-MAD relaxed them, and then, with every mass set to 25 u, melted the middle of the stack at 5000 K, held it at 3200 K for 4.5 ps, cooled it to 1400 K in 9 ps and then to 100 K, and relaxed it. r²SCAN in VASP at 420 eV (PAW, Γ point, dipole correction) then relaxed it for up to 12 steps, towards 0.12 eV/Å. Atoms tagged 0 stayed where the potentials put them, and those tagged 2 moved as one body. A threshold shift is the vacuum step of a blank, which is the same stack with a layer of HfO₂, less this stack's. The learned potential is poor for open 4f shells, so it melted Y in place of Gd, and only the DFT relaxation tells the two apart. There Gd is trivalent, with its 4f electrons held in the core, so their levels are left out of the gap. Our DFT code has no PAW file of Eu, Gd or Yb with 4f in the core, so VASP calculated these cells. The undoped ones are our DFT code's.", "check_against_measurements": "This method missed its check: for six elements, differences between mean shifts were 0.32 V off, where 0.25 was allowed and predicting no change gives 0.44. That supports a large change's direction, and not its size. The other quantities are unchecked. No measured shift was compared for Ce. Measured with Gd alone, in other stacks: about −0.35 V from a cap of unknown dose, though +0.11 V without the gate's silicon overlayer (Caraveo-Frescas et al., Applied Physics Letters, 2012).", "limits": "There is no silicon channel, gate metal or fixed charge, and the layer was put at the interface by hand. The potentials have no explicit long-range electrostatics. PET-MAD's energies favour large dipoles more than r²SCAN's do, so it probably exaggerates differences between layers. The slab's free faces can set its gap. The melt's height is fixed by an assumed volume for each oxide, which the added thickness mostly repeats.", "note": "This is one small glass. Its step scatters from glass to glass by 0.6 to 1.2 V, depending on the layer, so only the mean of many is a prediction. A state's shares are of its weight inside VASP's PAW spheres, and another division would give other shares.", "zero_of_the_shifts": "The blank only adds HfO₂ to HfO₂, which should shift nothing, yet its vacuum step lies 0.26 ± 0.05 V from that of the stack with no layer, for an unknown cause. So the zero of these shifts is unsure by about that much, and those from the blank were mostly more negative than the measured ones.", "threshold_shift_of_all_cells_V": {"mean": -0.372, "standard_error": 0.061, "cells": 125, "mean_from_the_stack_with_no_layer": -0.116}, "r2SCAN": {"vacuum_step_hafnia_less_silica_eV": -0.647, "slab_gap_eV": 1.087, "highest_filled_state_shares": {"Si": 0.0, "O": 0.86, "Hf": 0.05, "Ce": 0.0, "Gd": 0.08}, "lowest_empty_state_shares": {"Si": 0.0, "O": 0.01, "Hf": 0.0, "Ce": 0.98, "Gd": 0.0}, "threshold_shift_V": -0.757, "largest_force_left_eV_per_angstrom": 0.295, "dopants": {"Ce": {"effective_coordination_number": 5.13, "oxygen_bond_angstrom": 2.234, "share_of_its_oxygens_on_Si": 0.35, "share_of_its_oxygens_on_Hf": 0.6}, "Gd": {"effective_coordination_number": 4.39, "oxygen_bond_angstrom": 2.228, "share_of_its_oxygens_on_Si": 0.25, "share_of_its_oxygens_on_Hf": 0.69}}, "Si_O_Si_bridges": 45, "oxygens_on_one_Si": 7, "O_O_bonds": 0}, "structure_from_the_learned_potentials": {"cell_angstrom": [10.5, 10.5, 29.0], "elements": "Si O Si O O Si Si O Si O O O O Si O Si O O O O Si O Si O O Si Si Si O O O O Si O O Si O O O Si O O O Si O Si O O O O O O O Si Si O O O O O O O Si Si Si O Si O O Si O O O Hf O O O Hf Hf O Hf O O O O O O O O O O Hf O O O Hf O O O Hf O O O O O Hf O O O Hf O Hf O Hf Hf O Hf O O O O O Hf Hf O Hf Hf O O O Hf O Hf Hf O O Hf O O O Hf O Hf Hf O Ce O O Gd O O O O O O O O Gd O Ce O Ce Gd O Gd Ce", "tags": "0000110001101111111110100001111010101101010011010100110011100000000011001221112122121221222111111121221122212212212212111222111122122112212221111111111111111111111111", "positions_angstrom": [[4.75, 7.036, 8.507], [2.42, 5.132, 5.761], [0.911, 1.338, 6.026], [9.968, 1.146, 5.257], [8.142, 0.512, 12.218], [7.39, 5.669, 9.149], [4.015, 5.354, 6.139], [6.361, 6.863, 8.717], [9.177, 10.267, 5.69], [10.341, 8.291, 9.756], [7.438, 1.7, 14.701], [8.077, 5.046, 7.86], [1.484, 3.89, 12.332], [4.062, 1.057, 10.897], [6.459, 4.558, 9.902], [0.262, 8.466, 11.332], [2.61, 1.865, 11.166], [9.883, 7.391, 12.146], [4.617, 0.624, 9.354], [2.267, 8.723, 9.076], [1.528, 4.669, 9.249], [4.184, 5.686, 7.748], [3.033, 8.548, 10.494], [8.884, 2.545, 7.972], [4.571, 6.675, 5.351], [6.017, 2.934, 6.114], [1.333, 4.062, 6.355], [7.919, 0.306, 13.852], [1.838, 8.003, 11.489], [7.4, 6.568, 12.335], [3.573, 9.892, 11.193], [9.097, 10.41, 7.33], [0.027, 3.702, 11.61], [2.568, 8.235, 5.37], [4.827, 1.068, 12.403], [8.727, 3.839, 6.999], [0.037, 9.998, 11.768], [6.853, 1.765, 9.72], [7.56, 3.459, 5.91], [8.827, 6.229, 11.72], [10.188, 4.301, 6.362], [6.721, 3.315, 12.079], [1.618, 2.688, 5.52], [0.97, 7.788, 8.723], [1.239, 6.216, 8.903], [9.538, 0.739, 11.4], [4.386, 8.223, 7.447], [10.044, 2.199, 11.869], [6.209, 0.022, 7.366], [9.541, 0.761, 9.766], [0.701, 8.116, 7.188], [10.209, 9.089, 5.17], [0.262, 3.992, 10.014], [2.974, 3.459, 11.443], [6.171, 10.5, 5.736], [0.667, 1.459, 7.626], [8.582, 6.172, 10.102], [4.642, 2.78, 10.574], [4.185, 7.4, 10.034], [5.818, 1.536, 5.275], [7.659, 10.104, 5.16], [1.819, 3.884, 7.876], [4.148, 8.184, 5.824], [5.887, 1.155, 8.476], [1.2, 8.951, 5.884], [4.926, 4.071, 5.722], [9.696, 1.158, 8.216], [5.078, 9.391, 5.235], [2.509, 9.589, 14.85], [6.258, 3.052, 10.557], [1.77, 10.483, 5.896], [5.759, 2.565, 7.685], [6.521, 4.147, 20.145], [4.436, 2.32, 23.415], [0.435, 9.324, 21.827], [4.386, 7.392, 20.123], [0.366, 2.688, 18.948], [4.576, 9.398, 19.804], [7.102, 7.57, 22.313], [6.056, 9.346, 18.588], [4.438, 5.819, 23.414], [3.292, 0.571, 23.837], [1.715, 0.532, 20.205], [5.734, 7.569, 23.785], [9.605, 2.27, 16.542], [0.438, 5.822, 21.827], [5.686, 9.323, 21.829], [4.337, 0.948, 19.867], [0.483, 4.07, 23.782], [8.212, 2.32, 22.024], [8.214, 5.821, 22.022], [4.177, 2.474, 16.741], [9.941, 7.901, 19.336], [4.63, 1.102, 15.287], [3.552, 3.914, 15.505], [7.497, 5.857, 18.728], [8.039, 2.5, 18.741], [2.806, 6.62, 15.763], [8.542, 4.071, 23.835], [2.478, 2.259, 19.402], [5.683, 2.322, 21.828], [3.294, 7.571, 23.836], [9.27, 5.04, 19.334], [3.878, 4.129, 12.634], [0.432, 2.319, 21.824], [9.687, 2.319, 23.412], [3.291, 4.071, 23.84], [7.88, 7.423, 17.618], [5.733, 4.069, 23.784], [9.69, 9.32, 23.415], [7.291, 0.678, 20.277], [9.687, 5.819, 23.412], [0.486, 0.572, 23.784], [7.634, 2.657, 16.682], [1.85, 4.071, 22.311], [2.964, 9.322, 22.025], [2.718, 8.49, 16.456], [5.686, 5.82, 21.827], [3.098, 9.174, 18.449], [1.776, 7.581, 20.239], [2.211, 4.16, 20.258], [8.544, 0.572, 23.839], [4.438, 9.321, 23.414], [7.1, 0.571, 22.314], [7.32, 7.415, 20.153], [1.044, 9.267, 19.315], [0.371, 6.143, 19.701], [5.965, 3.607, 15.941], [2.961, 2.322, 22.026], [2.965, 5.82, 22.025], [6.022, 2.187, 19.597], [5.734, 0.572, 23.786], [1.85, 0.57, 22.31], [10.24, 4.105, 17.393], [5.67, 5.344, 14.042], [8.212, 9.321, 22.031], [1.852, 7.571, 22.311], [4.271, 3.279, 18.753], [8.543, 7.568, 23.839], [0.485, 7.572, 23.783], [7.1, 4.071, 22.311], [1.109, 5.48, 18.061], [8.121, 8.93, 18.898], [9.408, 1.766, 19.928], [2.478, 1.783, 17.486], [5.361, 6.055, 12.166], [2.802, 4.551, 10.226], [8.234, 4.556, 17.057], [10.121, 0.18, 16.34], [9.5, 4.814, 12.182], [0.408, 4.459, 15.6], [6.629, 9.834, 14.164], [8.206, 10.134, 17.162], [4.409, 7.719, 12.9], [4.735, 8.457, 15.965], [9.758, 10.461, 19.258], [9.305, 10.311, 14.46], [1.991, 4.958, 14.481], [5.973, 1.594, 17.564], [4.295, 5.448, 19.87], [5.53, 5.76, 18.058], [4.325, 9.716, 13.73], [4.95, 5.968, 15.969], [0.89, 9.129, 17.274], [6.179, 10.062, 16.468], [5.53, 2.912, 13.864]]}, "structure_after_r2SCAN": {"cell_angstrom": [10.5, 10.5, 29.0], "elements": "Si O Si O O Si Si O Si O O O O Si O Si O O O O Si O Si O O Si Si Si O O O O Si O O Si O O O Si O O O Si O Si O O O O O O O Si Si O O O O O O O Si Si Si O Si O O Si O O O Hf O O O Hf Hf O Hf O O O O O O O O O O Hf O O O Hf O O O Hf O O O O O Hf O O O Hf O Hf O Hf Hf O Hf O O O O O Hf Hf O Hf Hf O O O Hf O Hf Hf O O Hf O O O Hf O Hf Hf O Ce O O Gd O O O O O O O O Gd O Ce O Ce Gd O Gd Ce", "tags": "0000110001101111111110100001111010101101010011010100110011100000000011001221112122121221222111111121221122212212212212111222111122122112212221111111111111111111111111", "positions_angstrom": [[4.75, 7.036, 8.507], [2.42, 5.132, 5.761], [0.911, 1.338, 6.026], [9.968, 1.146, 5.257], [8.238, 0.214, 12.107], [7.383, 5.664, 9.15], [4.015, 5.354, 6.139], [6.361, 6.863, 8.717], [9.177, 10.267, 5.69], [10.332, 8.25, 9.762], [7.652, 1.143, 14.591], [8.077, 5.046, 7.86], [1.54, 3.721, 12.331], [4.135, 0.924, 10.909], [6.448, 4.539, 9.897], [0.286, 8.41, 11.334], [2.694, 1.723, 11.194], [9.855, 7.384, 12.146], [4.641, 0.573, 9.353], [2.257, 8.731, 9.099], [1.57, 4.648, 9.273], [4.184, 5.686, 7.748], [3.032, 8.456, 10.496], [8.884, 2.545, 7.972], [4.571, 6.675, 5.351], [6.017, 2.934, 6.114], [1.333, 4.062, 6.355], [8.022, -0.21, 13.684], [1.848, 7.895, 11.486], [7.431, 6.394, 12.431], [3.637, 9.766, 11.21], [9.097, 10.41, 7.33], [0.07, 3.624, 11.623], [2.568, 8.235, 5.37], [5.006, 0.893, 12.335], [8.727, 3.839, 6.999], [0.206, 9.978, 11.719], [6.886, 1.729, 9.687], [7.56, 3.459, 5.91], [8.856, 6.161, 11.753], [10.188, 4.301, 6.362], [6.86, 3.213, 12.022], [1.618, 2.688, 5.52], [0.97, 7.788, 8.723], [1.291, 6.211, 8.935], [9.619, 0.651, 11.36], [4.386, 8.223, 7.447], [9.998, 2.14, 11.867], [6.209, 0.022, 7.366], [9.588, 0.723, 9.745], [0.701, 8.116, 7.188], [10.209, 9.089, 5.17], [0.304, 3.95, 10.032], [3.031, 3.327, 11.46], [6.171, 10.5, 5.736], [0.667, 1.459, 7.626], [8.558, 6.13, 10.142], [4.692, 2.733, 10.605], [4.162, 7.329, 10.018], [5.818, 1.536, 5.275], [7.659, 10.104, 5.16], [1.819, 3.884, 7.876], [4.148, 8.184, 5.824], [5.887, 1.155, 8.476], [1.2, 8.951, 5.884], [4.926, 4.071, 5.722], [9.696, 1.158, 8.216], [5.078, 9.391, 5.235], [2.671, 9.142, 14.924], [6.303, 3.01, 10.529], [1.77, 10.483, 5.896], [5.759, 2.565, 7.685], [6.979, 3.21, 20.058], [4.863, 1.383, 23.315], [0.863, 8.386, 21.727], [4.805, 6.524, 20.061], [0.747, 1.674, 18.829], [5.026, 8.489, 19.739], [7.529, 6.632, 22.212], [6.492, 8.47, 18.488], [4.866, 4.881, 23.314], [3.72, -0.367, 23.737], [2.122, -0.384, 20.127], [6.162, 6.631, 23.684], [9.89, 1.352, 16.419], [0.865, 4.885, 21.726], [6.114, 8.385, 21.728], [4.748, 0.037, 19.756], [0.91, 3.132, 23.681], [8.639, 1.382, 21.923], [8.642, 4.883, 21.921], [4.548, 1.864, 16.717], [10.366, 6.915, 19.211], [4.841, 0.68, 15.09], [3.914, 3.413, 15.615], [7.935, 4.918, 18.688], [8.425, 1.559, 18.618], [3.074, 6.085, 15.834], [8.97, 3.133, 23.734], [2.878, 1.331, 19.339], [6.111, 1.384, 21.728], [3.722, 6.634, 23.736], [9.721, 4.091, 19.262], [3.925, 3.88, 12.726], [0.86, 1.382, 21.724], [10.115, 1.382, 23.311], [3.719, 3.133, 23.739], [8.253, 6.453, 17.522], [6.161, 3.132, 23.684], [10.118, 8.382, 23.315], [7.666, -0.222, 20.191], [10.114, 4.882, 23.312], [0.913, -0.366, 23.684], [7.978, 1.9, 16.573], [2.278, 3.133, 22.211], [3.392, 8.384, 21.924], [3.05, 7.943, 16.467], [6.114, 4.882, 21.727], [3.47, 8.31, 18.458], [2.187, 6.628, 20.148], [2.56, 3.228, 20.168], [8.972, -0.365, 23.739], [4.865, 8.383, 23.313], [7.528, -0.367, 22.213], [7.75, 6.486, 20.062], [1.395, 8.347, 19.318], [0.842, 5.167, 19.605], [6.323, 2.978, 15.911], [3.389, 1.384, 21.926], [3.392, 4.882, 21.924], [6.431, 1.27, 19.508], [6.162, -0.366, 23.686], [2.278, -0.368, 22.209], [10.636, 3.13, 17.35], [5.852, 4.918, 14.06], [8.64, 8.383, 21.931], [2.28, 6.633, 22.21], [4.68, 2.403, 18.762], [8.971, 6.63, 23.738], [0.912, 6.634, 23.683], [7.527, 3.133, 22.21], [1.537, 4.467, 17.954], [8.562, 7.962, 18.777], [9.773, 0.831, 19.846], [2.933, 0.983, 17.404], [5.433, 5.776, 12.231], [2.842, 4.453, 10.261], [8.658, 3.694, 17.014], [10.523, -0.681, 16.038], [9.592, 4.774, 12.205], [0.728, 3.463, 15.533], [6.693, 9.359, 13.944], [8.691, 9.126, 17.05], [4.441, 7.443, 12.855], [5.034, 7.866, 15.932], [10.096, 9.489, 19.331], [9.333, 9.607, 14.272], [2.264, 4.42, 14.59], [6.317, 0.817, 17.4], [4.726, 4.544, 19.844], [5.95, 4.863, 18.072], [4.416, 9.472, 13.677], [5.259, 5.434, 16.07], [1.221, 8.382, 17.29], [6.643, 9.286, 16.381], [5.789, 2.555, 13.842]]}, "run_times": ["melt and quench of 2 cells with the learned potential PET-MAD, 64 runs (166 atoms): 2,301 to 6,951 s each on 4 vCPUs (AMD EPYC, Intel Xeon).", "r²SCAN relaxation in VASP, 128 runs (166 atoms): 1,410 to 22,341 s each on 16 vCPUs (AMD EPYC, Intel Xeon).", "HSE06 single point in VASP, 4 runs (166 atoms): 1,555 to 2,785 s each on 16 vCPUs (AMD EPYC, Intel Xeon)."]}